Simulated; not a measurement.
{"step": "CH3NH* → CH2NH* + H*", "face": "HfN(100)", "about": "Part of a network of reactions for the thermal atomic layer deposition of HfN on itself. The slab was cut from the crystal at rev-vdW-DF2's lattice (a = 4.529 Å), and is 6.9 Å thick, with its lowest 50% of atoms held and Hf and N outermost. In rev-vdW-DF2 it had the lowest surface energy of 6 endings with the film's own formula, of 6 low-index faces that aren't polar, each in its smallest cell. In rev-vdW-DF2's tests of this slab with Cl, CO and an adatom, a finer k-mesh than the energies' moved an energy of adsorption by up to 0.02 eV (1.1%), a wider cell (where the site was the same) by 0.01 eV (0.6%), and more held layers by 0.07 eV (3.0%), where the percentages are of those energies' mean size. Its low work function can bring the program's warning of density in the vacuum, but 7.5 Å more vacuum moved the energies of NH₃, NH₂ and Br by at most 0.001 eV (0.1% of their binding). Vibrations are taken on a rigid slab, so by the reduced mass the stretch of a bond to one of its N, other than H's, can be a quarter or more too low.", "method": "Plane-wave PAW DFT in our DFT code. rev-vdW-DF2 made the structures and vibrations, from starts that learned potentials proposed, and r²SCAN+rVV10, optB88-vdW and RPBE are single points on those structures. optB88-vdW is close kin to rev-vdW-DF2, so their agreement shows little, and RPBE has no dispersion, so it binds large fragments too weakly. A star marks what is adsorbed. Each fragment is alone in its cell on a clean face, where a film that grows is crowded and rough. Energies are electronic, with no zero-point energy unless they say so. The slab is Hf40N40, with its lowest 40 atoms held, in a cell of 1.03 nm² by 25 Å, with a dipole correction. Its k-mesh is 2×2 shifted for structures and 3×3 for energies, which are extrapolated from a Gaussian smearing of 0.2 eV. Each energy had a search for lower electronic states. rev-vdW-DF2's also tested for a magnet, and the other methods have spin only where it found one. Wavenumbers are with the slab held still, so by the reduced mass the stretch of a bond to one of its atoms is too low, by up to about half where that atom is much the lighter. Reactants and products are each at their lowest found, and apart, from runs that aren't among those timed here. Atoms count as bonded within 1.22 times the sum of their covalent radii plus 0.1 Å, and hollows of different stacking aren't told apart.", "search": "The learned potential PET-MAD began 18 scans and 40 guesses with the bonds half made, and refined the lowest, which it also tried at 24 other places. Another learned potential climbed from 32 copies of the lowest tops. DFT tried 1 of the lowest paths, and a lower one may exist. Moves between sites and conformers are taken to be faster than the step. One calculator jumped between all these structures, which is the likely cause of any warning on its trajectory's energy.", "known_errors": ["Against 15 barriers of small molecules on Ru, Rh, Ir and NiAl, derived from measurements (three are those of functionals that match molecular beams, one of them RPBE), the mean absolute error was 0.41 eV (46% of the mean size) in rev-vdW-DF2, 0.50 (55%) in r²SCAN+rVV10, 0.35 (39%) in optB88-vdW and 0.16 (18%) in RPBE. On average rev-vdW-DF2 put the 7 from the gas 0.56 eV (77%) too low, the 5 splittings on the surface 0.29 eV (31%) too low and the 3 recombinations 0.28 eV (22%) too high. In rev-vdW-DF2, 29 differences between them of over 0.2 eV (0.87 on average) were 58% off, and 86% had the right sign. So rev-vdW-DF2 missed our pass mark (0.2 eV and 25%, with differences under 50% off and 85% right in sign). RPBE met it. Trends between faces are barely tested. No measured case had a halogen, a precursor or a large ligand, or was on Mo or a silicide.", "A random 162 steps were searched again on PET-MAD alone, about three times as hard and from another seed. In rev-vdW-DF2 its top was over 0.1 eV lower (about 14% of a typical barrier) in 24, and that much higher in 11. Only 10 of the lower ones were converged saddles that lead to the products, and those were at most 0.5 eV lower.", "As a test of the program alone, VASP made r²SCAN+rVV10 single points on the same structures for 1099 steps of smaller fragments without spin. Its barriers differed from our DFT code's by a mean 0.004 eV (0.6% of their mean size), and by at most 0.03."], "outcome": "The top is a saddle that was converged on DFT's forces, with a negative curvature along its mode. DFT relaxations from its two sides gave the structures before and after it. Those could stop at 0.05 eV/Å, so either may be a shelf and no true minimum.", "top_above_the_reactants_eV": {"rev-vdW-DF2": 0.84, "r²SCAN+rVV10": 0.9, "optB88-vdW": 0.8, "RPBE": 0.83, "range": "0.10 eV, 12% of their mean size (0.10 eV without RPBE)"}, "reaction_energy_eV": {"rev-vdW-DF2": 0.21, "r²SCAN+rVV10": -0.09, "optB88-vdW": 0.05, "RPBE": 0.08, "range": "0.30 eV, 279% of their mean size (0.30 eV without RPBE)", "signs": "differ"}, "rates": {"about": "By transition-state theory, at kT/h over the highest in free energy of the top and the two sides, with no tunnelling, diffusion or count of equivalent paths. Where two fragments meet, a constant is per site, and is to be multiplied by both coverages. The adsorbate's atoms vibrate harmonically on a rigid slab, with imaginary modes and those under 50 cm⁻¹ raised to that, which understates the entropy of what is loosely bound.", "°C": [200, 300, 400], "forward": {"rev-vdW-DF2_zero_point_change_to_the_top_eV": -0.16, "rev-vdW-DF2_prefactor_over_the_top_at_300_°C_per_s": "5.0e+12", "log10_rate_constant_per_s": {"rev-vdW-DF2": [5.4, 6.7, 7.6], "r²SCAN+rVV10": [4.7, 6.2, 7.2], "optB88-vdW": [5.8, 7.1, 8.0], "RPBE": [5.5, 6.8, 7.7], "range": [1.1, 0.9, 0.8], "range_without_RPBE": [1.1, 0.9, 0.8]}}, "backward": {"rev-vdW-DF2_zero_point_change_to_the_top_eV": 0.06, "rev-vdW-DF2_prefactor_over_the_top_at_300_°C_per_s": "6.2e+12", "log10_rate_constant_per_s": {"rev-vdW-DF2": [5.5, 6.7, 7.6], "r²SCAN+rVV10": [1.6, 3.6, 4.9], "optB88-vdW": [4.2, 5.7, 6.8], "RPBE": [4.1, 5.6, 6.7], "range": [3.9, 3.1, 2.7], "range_without_RPBE": [3.9, 3.1, 2.7]}}}, "in_rev-vdW-DF2": {"apart": {"CH3NH*": "N to 2 Hf", "CH2NH*": "C to 1 Hf; N to 1 Hf", "H*": "H to 1 Hf"}, "along_the_path": {"before": {"eV_against_the_top_on_the_structures_mesh": -0.79, "parting_C1–H3_Å": 1.11, "bonded": "N to 1 Hf"}, "top": {"eV_against_the_top_on_the_structures_mesh": 0.0, "parting_C1–H3_Å": 2.16, "bonded": "H to 1 Hf; N to 1 Hf"}, "after": {"eV_against_the_top_on_the_structures_mesh": -0.08, "parting_C1–H3_Å": 3.01, "bonded": "H to 1 Hf; N to 1 Hf"}}, "at_the_top": {"bonds_to_the_slab_Å": {"H3–Hf(s)": [1.98], "N5–Hf(s)": [2.28]}, "own_bonds_Å": {"C1–H2": 1.09, "C1–H4": 1.09, "C1–N5": 1.3, "N5–H6": 1.03}, "bader_charge_e": -0.69, "bader_charges_e": {"C1": 0.62, "H2": 0.06, "H3": -0.53, "H4": 0.04, "N5": -1.23, "H6": 0.34}, "work_function_eV": {"clean": 2.87, "with_it": 2.78}, "d_band_centre_of_the_bonded_atoms_when_clean_eV": 1.44, "largest_move_of_a_slab_atom_Å": 0.17, "wavenumbers_cm-1": "108i 102 202 233 324 345 484 587 940 958 1056 1273 1348 1382 1531 3019 3132 3356", "structure_Å": "C1 0.00 0.00 2.90; H2 -1.03 0.05 2.54; H3 -0.16 1.96 2.00; H4 0.23 0.44 3.87; N5 0.86 -0.72 2.24; H6 1.78 -0.76 2.69; Hf(s) -0.23 2.10 0.03; Hf(s) 0.79 -0.99 -0.02"}}, "run_times": ["a search for a fragment's poses with the learned potential PET-MAD (86 atoms): 184 s on 16 vCPUs (Intel Xeon).", "a search for a step's saddles with the learned potential PET-MAD (86 atoms): 693 s on 16 vCPUs (Intel Xeon).", "rev-vdW-DF2 search for a saddle and its ends in our DFT code, with the learned potential PET-MAD choosing the steps (86 atoms): 942 s on 16 vCPUs (Intel Xeon).", "rev-vdW-DF2 relaxation of a slab in our DFT code (80 atoms): 41 s on 16 vCPUs (AMD EPYC).", "rev-vdW-DF2 single point on a slab in our DFT code, with a search for lower electronic states, 3 runs (80 to 86 atoms): 50 to 641 s each on 16 vCPUs (AMD EPYC, Intel Xeon).", "r²SCAN+rVV10 single point on a slab in our DFT code, with a search for lower electronic states, 2 runs (80 to 86 atoms): 185 to 1,287 s each on 16 vCPUs (AMD EPYC, Intel Xeon).", "optB88-vdW single point on a slab in our DFT code, with a search for lower electronic states, 2 runs (80 to 86 atoms): 68 to 87 s each on 16 vCPUs (AMD EPYC, Intel Xeon).", "RPBE single point on a slab in our DFT code, with a search for lower electronic states, 2 runs (80 to 86 atoms): 60 to 77 s each on 16 vCPUs (AMD EPYC).", "searches for saddles and their ends with a learned potential, and not DFT (86 atoms): 23 s on one shared H100.", "rev-vdW-DF2 force constants of an adsorbate by finite differences in our DFT code (86 atoms): 688 s on 16 vCPUs (AMD EPYC)."]}